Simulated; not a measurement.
{"series": "Tl on In in InGaZnO₄", "what_changes": "the dopant's concentration, and with it the shape of its ordered array", "about": "These values are gathered from the members' own records, and the series may have further members that aren't given here. A pair of members is compared in the methods that have both. The methods disagree on it if two put it in opposite orders, each by more than any stated margin, and it's otherwise too close to tell if one is within that margin. Signs are counted likewise. A percentage is null where the mean size is within the margin. Agreement between methods doesn't show that they're right.", "quantities": [{"quantity": "free electrons for each dopant, with holes negative", "methods_and_checks": ["Plane-wave PAW calculations in VASP 6.6.1 (our patched build) of ordered supercells with the undoped lattice, on r²SCAN's structures (with rVV10 in a layered host), with no spin–orbit coupling. Our own script unfolds their bands onto the host's."], "members": [{"member": "6.25% of the In sites (7.7×10²⁰ cm⁻³)", "r²SCAN": 0.0, "TASK": 0.0, "LAK": 0.0}, {"member": "11.1% of the In sites (1.4×10²¹ cm⁻³)", "HSE06": 0.0, "r²SCAN": 0.0, "TASK": 0.0, "LAK": 0.0}, {"member": "25% of the In sites (3.1×10²¹ cm⁻³)", "HSE06": 0.0, "r²SCAN": 0.0, "TASK": 0.0, "LAK": 0.0}], "agreement": {"margin": 0.15, "all methods": {"on_each_member's_sign": {"agree": 0, "disagree": 0, "too_close_to_tell": 3}, "on_each_pair's_order": {"agree": 0, "disagree": 0, "too_close_to_tell": 3}}, "TASK against r²SCAN": {"on_each_member's_sign": {"agree": 0, "disagree": 0, "too_close_to_tell": 3}, "on_each_pair's_order": {"agree": 0, "disagree": 0, "too_close_to_tell": 3}, "mean_difference": 0.0, "mean_absolute_difference_as_percent_of_the_mean_size": null, "mean_absolute_difference_in_changes_between_members_as_percent_of_their_mean_size": null}, "LAK against r²SCAN": {"on_each_member's_sign": {"agree": 0, "disagree": 0, "too_close_to_tell": 3}, "on_each_pair's_order": {"agree": 0, "disagree": 0, "too_close_to_tell": 3}, "mean_difference": 0.0, "mean_absolute_difference_as_percent_of_the_mean_size": null, "mean_absolute_difference_in_changes_between_members_as_percent_of_their_mean_size": null}, "HSE06 against r²SCAN": {"on_each_member's_sign": {"agree": 0, "disagree": 0, "too_close_to_tell": 2}, "on_each_pair's_order": {"agree": 0, "disagree": 0, "too_close_to_tell": 1}, "mean_difference": 0.0, "mean_absolute_difference_as_percent_of_the_mean_size": null, "mean_absolute_difference_in_changes_between_members_as_percent_of_their_mean_size": null}}}, {"quantity": "the gap between the cell's own filled and empty bands, at the undoped lattice, in eV", "methods_and_checks": ["Plane-wave PAW calculations in VASP 6.6.1 (our patched build) of ordered supercells with the undoped lattice, on r²SCAN's structures (with rVV10 in a layered host), with no spin–orbit coupling. Our own script unfolds their bands onto the host's. It's over the k-points that were run, and counts the dopant's own bands. It's negative where they overlap, and isn't given where the carriers are clearly free or a band is partly filled. "], "members": [{"member": "6.25% of the In sites (7.7×10²⁰ cm⁻³)", "r²SCAN": 1.672, "TASK": 2.531, "LAK": 1.895}, {"member": "11.1% of the In sites (1.4×10²¹ cm⁻³)", "HSE06": 2.854, "r²SCAN": 1.62, "TASK": 2.443, "LAK": 1.837}, {"member": "25% of the In sites (3.1×10²¹ cm⁻³)", "HSE06": 2.711, "r²SCAN": 1.491, "TASK": 2.24, "LAK": 1.696}], "agreement": {"margin": 0.01, "all methods": {"on_each_member's_sign": {"agree": 3, "disagree": 0}, "on_each_pair's_order": {"agree": 3, "disagree": 0}}, "TASK against r²SCAN": {"on_each_member's_sign": {"agree": 3, "disagree": 0}, "on_each_pair's_order": {"agree": 3, "disagree": 0}, "mean_difference": 0.81, "mean_absolute_difference_as_percent_of_the_mean_size": 50.8, "mean_absolute_difference_in_changes_between_members_as_percent_of_their_mean_size": 60.8}, "LAK against r²SCAN": {"on_each_member's_sign": {"agree": 3, "disagree": 0}, "on_each_pair's_order": {"agree": 3, "disagree": 0}, "mean_difference": 0.215, "mean_absolute_difference_as_percent_of_the_mean_size": 13.5, "mean_absolute_difference_in_changes_between_members_as_percent_of_their_mean_size": 9.9}, "HSE06 against r²SCAN": {"on_each_member's_sign": {"agree": 2, "disagree": 0}, "on_each_pair's_order": {"agree": 1, "disagree": 0}, "mean_difference": 1.23, "mean_absolute_difference_as_percent_of_the_mean_size": 78.9, "mean_absolute_difference_in_changes_between_members_as_percent_of_their_mean_size": 10.9}}}, {"quantity": "the change in the gap between the host's band edges, at the undoped lattice, in eV", "methods_and_checks": ["Plane-wave PAW calculations in VASP 6.6.1 (our patched build) of ordered supercells with the undoped lattice, on r²SCAN's structures (with rVV10 in a layered host), with no spin–orbit coupling. Our own script unfolds their bands onto the host's. None of these functionals has the carriers' dynamical screening, which narrows a real doped crystal's gap, and only the hybrid has part of their exchange. The gap's narrowing by carriers missed our check: for Si in β-Ga₂O₃ and Zn in GaAs, HSE06 gave only about 12% of that inferred from measurements, and the meta-GGAs about 5%. For 11 isovalent dopants in tetrahedral hosts and In₂O₃, HSE06's change of gap, with the lattice free, always had the measured sign, and a median error of 0.02 eV, or 18% (15 to 34% in the meta-GGAs). It missed our check on the differences between one host's dopants. The array's shape matters. For 147 dopants in two shapes of cell, scaled to one concentration, r²SCAN's change of gap differed by a median of 0.012 eV (28% of it), and for one in ten by over 0.04 eV, or more than its own size. The edges are the host's own, at 0.33 of the way from Γ to Z and at Γ, and each is the mean of any states that the dopant splits, at one k-point of the cell. Its own states, a split-off one or another valley may lie further into the gap."], "members": [{"member": "6.25% of the In sites (7.7×10²⁰ cm⁻³)", "r²SCAN": -0.073, "TASK": -0.141, "LAK": -0.083}, {"member": "11.1% of the In sites (1.4×10²¹ cm⁻³)", "HSE06": -0.14, "r²SCAN": -0.128, "TASK": -0.227, "LAK": -0.143}, {"member": "25% of the In sites (3.1×10²¹ cm⁻³)", "HSE06": -0.284, "r²SCAN": -0.256, "TASK": -0.427, "LAK": -0.284}], "agreement": {"margin": 0.01, "all methods": {"on_each_member's_sign": {"agree": 3, "disagree": 0}, "on_each_pair's_order": {"agree": 3, "disagree": 0}}, "TASK against r²SCAN": {"on_each_member's_sign": {"agree": 3, "disagree": 0}, "on_each_pair's_order": {"agree": 3, "disagree": 0}, "mean_difference": -0.113, "mean_absolute_difference_as_percent_of_the_mean_size": 74.0, "mean_absolute_difference_in_changes_between_members_as_percent_of_their_mean_size": 56.3}, "LAK against r²SCAN": {"on_each_member's_sign": {"agree": 3, "disagree": 0}, "on_each_pair's_order": {"agree": 3, "disagree": 0}, "mean_difference": -0.0177, "mean_absolute_difference_as_percent_of_the_mean_size": 11.6, "mean_absolute_difference_in_changes_between_members_as_percent_of_their_mean_size": 9.8}, "HSE06 against r²SCAN": {"on_each_member's_sign": {"agree": 2, "disagree": 0}, "on_each_pair's_order": {"agree": 1, "disagree": 0}, "mean_difference": -0.02, "mean_absolute_difference_as_percent_of_the_mean_size": 10.4, "mean_absolute_difference_in_changes_between_members_as_percent_of_their_mean_size": 12.5}}}, {"quantity": "the change in the gap once the lattice is free, in eV", "methods_and_checks": ["Plane-wave PAW calculations in VASP 6.6.1 (our patched build) of ordered supercells with the undoped lattice, on r²SCAN's structures (with rVV10 in a layered host), with no spin–orbit coupling. Our own script unfolds their bands onto the host's. None of these functionals has the carriers' dynamical screening, which narrows a real doped crystal's gap, and only the hybrid has part of their exchange. The gap's narrowing by carriers missed our check: for Si in β-Ga₂O₃ and Zn in GaAs, HSE06 gave only about 12% of that inferred from measurements, and the meta-GGAs about 5%. For 11 isovalent dopants in tetrahedral hosts and In₂O₃, HSE06's change of gap, with the lattice free, always had the measured sign, and a median error of 0.02 eV, or 18% (15 to 34% in the meta-GGAs). It missed our check on the differences between one host's dopants. The array's shape matters. For 147 dopants in two shapes of cell, scaled to one concentration, r²SCAN's change of gap differed by a median of 0.012 eV (28% of it), and for one in ten by over 0.04 eV, or more than its own size. The edges are the host's own, at 0.33 of the way from Γ to Z and at Γ, and each is the mean of any states that the dopant splits, at one k-point of the cell. Its own states, a split-off one or another valley may lie further into the gap. To that is added the undoped host's change of gap, in r²SCAN, under the strain that would free the doped cell."], "members": [{"member": "6.25% of the In sites (7.7×10²⁰ cm⁻³)", "r²SCAN": -0.083, "TASK": -0.151, "LAK": -0.092}, {"member": "11.1% of the In sites (1.4×10²¹ cm⁻³)", "HSE06": -0.157, "r²SCAN": -0.145, "TASK": -0.244, "LAK": -0.16}, {"member": "25% of the In sites (3.1×10²¹ cm⁻³)", "HSE06": -0.323, "r²SCAN": -0.296, "TASK": -0.466, "LAK": -0.324}], "agreement": {"margin": 0.01, "all methods": {"on_each_member's_sign": {"agree": 3, "disagree": 0}, "on_each_pair's_order": {"agree": 3, "disagree": 0}}, "TASK against r²SCAN": {"on_each_member's_sign": {"agree": 3, "disagree": 0}, "on_each_pair's_order": {"agree": 3, "disagree": 0}, "mean_difference": -0.112, "mean_absolute_difference_as_percent_of_the_mean_size": 64.3, "mean_absolute_difference_in_changes_between_members_as_percent_of_their_mean_size": 47.9}, "LAK against r²SCAN": {"on_each_member's_sign": {"agree": 3, "disagree": 0}, "on_each_pair's_order": {"agree": 3, "disagree": 0}, "mean_difference": -0.0173, "mean_absolute_difference_as_percent_of_the_mean_size": 9.9, "mean_absolute_difference_in_changes_between_members_as_percent_of_their_mean_size": 8.9}, "HSE06 against r²SCAN": {"on_each_member's_sign": {"agree": 2, "disagree": 0}, "on_each_pair's_order": {"agree": 1, "disagree": 0}, "mean_difference": -0.0195, "mean_absolute_difference_as_percent_of_the_mean_size": 8.8, "mean_absolute_difference_in_changes_between_members_as_percent_of_their_mean_size": 9.9}}}, {"quantity": "the lattice's mean linear strain over the dopants' density, in Å³", "methods_and_checks": ["r²SCAN in VASP 6.6.1 (our patched build): the stress of an ordered supercell, relaxed at the undoped lattice, over the host's stiffness. Against measured lattices, for 17 dopants in Si, Ge, diamond, GaAs, GaSb and two oxides, the median error in the strain over the dopants' density was 0.25 Å³, or 9%, with every sign right, which passed our check. In those oxides, Nb's in SrTiO₃ was 1% too large, and Sn's in In₂O₃ 37% too small. It has no layered host."], "members": [{"member": "6.25% of the In sites (7.7×10²⁰ cm⁻³)", "r²SCAN": 1.26}, {"member": "11.1% of the In sites (1.4×10²¹ cm⁻³)", "r²SCAN": 1.28}, {"member": "25% of the In sites (3.1×10²¹ cm⁻³)", "r²SCAN": 1.28}]}]}